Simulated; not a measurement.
{"formula": "Nb2VC2", "space_group": "C2/m", "property": "electric field gradients and quadrupole couplings", "method": {"name": "r²SCAN", "program": "dft", "known_error": "In our tests on 74 crystals, 83 quadrupole couplings of various elements lay typically 10% from the measured ones, and within 25% four times in five, though small ones can be far off."}, "notes": ["The gradients are for atoms at rest. Vzz is the tensor's principal value of largest size. A coupling is the size of eQVzz/h, for the isotope's tabulated quadrupole moment Q (Stone, IAEA, INDC(NDS)-0833, 2021). A site's number counts its element's sites in the structure's order."], "caution": "Some of these results are doubtful; see the notes after them.", "values": {"sites": {"Nb1": {"Vzz_1e21_V_per_m2": 3.55, "asymmetry": 0.16, "Vzz_axis": "at 75° to its shortest bond (to C)", "isotope": "93Nb", "quadrupole_coupling_size_MHz": 27.5, "highest_NQR_line_MHz": 4.57}, "Nb2": {"Vzz_1e21_V_per_m2": -2.15, "asymmetry": 0.66, "Vzz_axis": "towards a neighbouring C", "isotope": "93Nb", "quadrupole_coupling_size_MHz": 16.6, "highest_NQR_line_MHz": 2.67}, "V": {"Vzz_1e21_V_per_m2": -8.14, "asymmetry": 0.46, "isotope": "51V", "quadrupole_coupling_size_MHz": 10.2, "highest_NQR_line_MHz": 2.14}, "C1": {"Vzz_1e21_V_per_m2": -0.87, "asymmetry": 0.68}, "C2": {"Vzz_1e21_V_per_m2": 0.84, "asymmetry": 0.85}}}, "structure": {"cell": {"a": 9.778, "b": 4.514, "c": 6.032, "beta": 113.43}, "sites": [["Nb", "4i", 0.0163, 0, 0.2618], ["Nb", "4i", 0.3282, 0, 0.9068], ["V", "4i", 0.3512, 0, 0.3999], ["C", "4i", 0.1685, 0, 0.0886], ["C", "4i", 0.4968, 0, 0.7409]], "relaxed_in": "r²SCAN", "starting_structure": "a calculated one from the Alexandria database"}, "ground_state": {"method": "r²SCAN", "program": "dft", "energy_above_hull_meV_per_atom": 37, "magnetic_order": "none"}, "notes_on_the_results": {"notes": ["By Löwdin's projections, Nb1's d orbitals hold 4.09 electrons, and dxy + dx²−y² − (dxz + dyz)/2 − dz² is −0.01, with z along the axis of Vzz; Nb2's d orbitals hold 4.03 electrons, and dxy + dx²−y² − (dxz + dyz)/2 − dz² is +0.04, with z along the axis of Vzz. These counts move charge from anions to cations, so they compare only between sites with like neighbours, and to about 0.03 electron. A positive imbalance makes Vzz more positive, but uneven p orbitals, which aren't counted, often outweigh it.", "At V, C1 and C2, a coarser mesh of k-points may change the gradient by up to a quarter, or by 0.04 × 10²¹ V/m² where it is small.", "Where the asymmetry is near 1, Vzz's sign and axis say little."]}, "run_times": {"this_property": ["r²SCAN single point with electric field gradients, 2 runs (10 atoms): 23 s (1,617 k-points) and 38 s (3,402 k-points) on 16 vCPUs (AMD EPYC).", "r²SCAN single point (10 atoms, 784 k-points): 14 s on 16 vCPUs (AMD EPYC).", "Together these used 20 vCPU-minutes."]}}